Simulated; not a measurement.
{"conductor": "RuAl (CsCl type)", "boundary": "Σ3 (112)[1-10] symmetric tilt boundary", "disorientation_deg": 60.0, "guest": "Zn in place of Al", "series": ["The resistance that guests add to the Σ3 (112)[1-10] symmetric tilt boundary of RuAl (CsCl type)", "The resistance that Zn adds to conductors' grain boundaries"], "method": "Landauer transmission at zero bias between two semi-infinite perfect crystals, from plane-wave PAW DFT in our DFT code, in r²SCAN, PBEsol and LAK (the meta-GGA of Lebeda, Aschebrock and Kümmel), all on one structure. The junction's potential comes from a slab of 78 atoms, with about 15 Å or more of each crystal, k-points that span 38 Å or more, a Gaussian smearing of 0.1 eV and no search for lower electronic states. Each crystal's potential comes from a bulk run of its own. The plane waves fade out smoothly around 450 eV in r²SCAN, 360 eV in PBEsol and 570 eV in LAK. The conductance per area, G, is averaged over the electrons' energies at 300 K, with the atoms at rest, and is summed over 991 inequivalent k-points in r²SCAN, which the program refined. With G₁ and G₂ the perfect crystals' ballistic conductances, the specific resistance is 1/G − (1/G₁ + 1/G₂)/2, a formula that takes the arriving electrons' directions to be randomised. 1 fΩ m² is 10⁻¹⁵ Ω m². Those sizes and methods are of the cell with 4.59 guests per nm². The clean boundary has the same cutoffs, in its own repeat.", "structure_found_by": "The clean boundary is flat, ordered and at 0 K. 1,492 trials on interatomic potentials, ranked by the learned potential PET-MAD, proposed its forms, at the crystal's own composition. r²SCAN relaxed the best in a periodic bicrystal, whose boundaries are about 14 Å apart, and this is the lowest that ended soundly, or the simplest that ties with it. It was then set between two perfect crystals at r²SCAN's lattice, which were held at the offset of that bicrystal's grains, and r²SCAN relaxed the 18 Å between them again, in a slab with about 7 Å or more of each. At 1.15 guests per nm², a learned potential proposed the guest's sites, r²SCAN relaxed 3 of them, and the lowest sound one was taken. Each denser cell starts from that site in a smaller repeat, with no new search, so it needn't be the lowest form at its coverage, and whether it would form wasn't calculated. Every cell was relaxed as a bicrystal with guests at one of its two boundaries, whose grains could part and slide, and then between perfect crystals as the clean one was. The guests are an ordered array, and not a random one. The dilute guest had no moment over 0.1 μB, so no cell has spin.", "tests": "On 15 ordered grain boundaries in 11 conductors, 25 Å of each crystal in the slab changed the resistance by at most 0.5%. Relaxing a region about 10 Å thicker around each of those boundaries changed its resistance by at most 2%. As a second code, SIESTA with TBtrans repeated 200 of our smaller ordered boundaries in PBEsol, on the same structures and by the same formula. Of those, 95 had a guest, and 183 were drawn at random. It gave no result on 2 more. Our DFT code's whole resistance differed from SIESTA's by a median 1.3%, and by at most 20%. In seven null tests, in which the guest was the host's own atom in a shaken supercell, the resistance came within 1.5% of the clean boundary's, and our margin for a real change is twice that. Without the refined run, what the guests add in the main method moved by a median 0.2% of the clean boundary's resistance, and by at most 3%, in 51 cells of 19 cases. A null test at copper's coherent twin was then 3.6% off, so without that run the margin is 7% at a boundary that reflects under a tenth.", "lab_check": "We found no usable measurement of what a known amount of an impurity adds to a boundary's resistance. On elemental metals' clean boundaries this method missed its lab check, as in earlier studies, since real polycrystals resisted up to several times as much.", "the_dilute_site": {"about": "In r²SCAN, PBEsol and RPBE, on r²SCAN's structures, scaled to each method's lattice, at a fixed length and at 0 K. A negative energy favours the boundary over the guest's lowest such site in the bulk. In 20 tests, twice the area moved such an energy by about 0.04 eV on average (3 to 6% of the mean size), and by 0.2 eV at most. The lab check above isn't of these energies.", "sort": "in place of Al", "distance_from_the_boundary's_plane_A": 1.28, "segregation_energy_eV": {"r²SCAN": -0.29, "PBEsol": -0.28, "RPBE": -0.28}}, "by_coverage": [{"guests_per_nm2": 1.15, "guests'_spacing_along_their_rows_and_between_those_A": [9.9, 8.8], "doubts": ["Some of these results are doubtful; see the notes after them."], "results": {"r²SCAN": {"specific_resistance_fOhm_m2": 0.676, "conductance_per_fOhm_m2": 0.7093, "perfect_crystal's_ballistic_conductance_per_fOhm_m2": 1.36, "percent_of_channels_reflected": 47.9, "program's_estimate_of_the_k_sum's_error_in_the_conductance_percent": 0.7}, "PBEsol": {"specific_resistance_fOhm_m2": 0.64, "conductance_per_fOhm_m2": 0.7285, "perfect_crystal's_ballistic_conductance_per_fOhm_m2": 1.37, "percent_of_channels_reflected": 46.6, "program's_estimate_of_the_k_sum's_error_in_the_conductance_percent": 0.8}, "LAK": {"specific_resistance_fOhm_m2": 0.722, "conductance_per_fOhm_m2": 0.687, "perfect_crystal's_ballistic_conductance_per_fOhm_m2": 1.36, "percent_of_channels_reflected": 49.6, "program's_estimate_of_the_k_sum's_error_in_the_conductance_percent": 0.8}}, "clean_boundary's_specific_resistance_fOhm_m2": {"r²SCAN": 0.655, "PBEsol": 0.622, "LAK": 0.697}, "added_resistance_fOhm_m2": {"r²SCAN": 0.021, "PBEsol": 0.018, "LAK": 0.025}, "added_as_percent_of_the_clean": {"r²SCAN": 3, "PBEsol": 3, "LAK": 4}, "agreement": "The change is within our margin of 3% in some of the methods.", "in_r²SCAN": {"guest's_neighbours_within_1.25_times_its_shortest_bonds_A": {"Ru": [2.57, 2.57, 2.58, 2.59, 2.6, 2.67, 2.67], "Al": [2.63, 2.94, 2.94, 2.99, 2.99, 2.99]}, "widening_over_the_clean_boundary_A": 0.0, "grains'_slide_from_the_start_A": 0.01, "largest_change_in_a_distance_under_3.5_A_from_the_start_A": 0.01, "guest's_Bader_charge_e": 0.17}, "notes_on_the_results": {"doubts": ["In r²SCAN and PBEsol and LAK this cell or the clean one lacks the second, refined self-consistent run, so their difference is less sure."]}}, {"guests_per_nm2": 2.29, "guests'_spacing_along_their_rows_and_between_those_A": [6.7, 6.5], "doubts": ["Some of these results are doubtful; see the notes after them."], "results": {"r²SCAN": {"specific_resistance_fOhm_m2": 0.694, "conductance_per_fOhm_m2": 0.7019, "perfect_crystal's_ballistic_conductance_per_fOhm_m2": 1.37, "percent_of_channels_reflected": 48.7, "program's_estimate_of_the_k_sum's_error_in_the_conductance_percent": 0.8}, "PBEsol": {"specific_resistance_fOhm_m2": 0.659, "conductance_per_fOhm_m2": 0.7197, "perfect_crystal's_ballistic_conductance_per_fOhm_m2": 1.37, "percent_of_channels_reflected": 47.4, "program's_estimate_of_the_k_sum's_error_in_the_conductance_percent": 0.8}, "LAK": {"specific_resistance_fOhm_m2": 0.743, "conductance_per_fOhm_m2": 0.6775, "perfect_crystal's_ballistic_conductance_per_fOhm_m2": 1.36, "percent_of_channels_reflected": 50.4, "program's_estimate_of_the_k_sum's_error_in_the_conductance_percent": 0.8}}, "clean_boundary's_specific_resistance_fOhm_m2": {"r²SCAN": 0.655, "PBEsol": 0.622, "LAK": 0.697}, "added_resistance_fOhm_m2": {"r²SCAN": 0.039, "PBEsol": 0.037, "LAK": 0.046}, "added_as_percent_of_the_clean": {"r²SCAN": 6, "PBEsol": 6, "LAK": 7}, "agreement": "All 3 methods with a value have it raise the resistance, by 6% to 7%.", "in_r²SCAN": {"guest's_neighbours_within_1.25_times_its_shortest_bonds_A": {"Ru": [2.57, 2.57, 2.58, 2.59, 2.6, 2.66, 2.66], "Al": [2.62, 2.94, 2.94, 2.99, 2.99, 3.0]}, "widening_over_the_clean_boundary_A": -0.01, "grains'_slide_from_the_start_A": 0.01, "largest_change_in_a_distance_under_3.5_A_from_the_start_A": 0.05, "guest's_Bader_charge_e": 0.17}, "notes_on_the_results": {"doubts": ["In r²SCAN and PBEsol and LAK this cell or the clean one lacks the second, refined self-consistent run, so their difference is less sure."]}}, {"guests_per_nm2": 4.59, "guests'_spacing_along_their_rows_and_between_those_A": [4.2, 5.2], "doubts": ["Some of these results are doubtful; see the notes after them."], "results": {"r²SCAN": {"specific_resistance_fOhm_m2": 0.758, "conductance_per_fOhm_m2": 0.6716, "perfect_crystal's_ballistic_conductance_per_fOhm_m2": 1.37, "percent_of_channels_reflected": 50.9, "program's_estimate_of_the_k_sum's_error_in_the_conductance_percent": 0.7}, "PBEsol": {"specific_resistance_fOhm_m2": 0.712, "conductance_per_fOhm_m2": 0.6931, "perfect_crystal's_ballistic_conductance_per_fOhm_m2": 1.37, "percent_of_channels_reflected": 49.4, "program's_estimate_of_the_k_sum's_error_in_the_conductance_percent": 0.7}, "LAK": {"specific_resistance_fOhm_m2": 0.823, "conductance_per_fOhm_m2": 0.6432, "perfect_crystal's_ballistic_conductance_per_fOhm_m2": 1.37, "percent_of_channels_reflected": 52.9, "program's_estimate_of_the_k_sum's_error_in_the_conductance_percent": 0.7}}, "clean_boundary's_specific_resistance_fOhm_m2": {"r²SCAN": 0.655, "PBEsol": 0.622, "LAK": 0.697}, "added_resistance_fOhm_m2": {"r²SCAN": 0.102, "PBEsol": 0.09, "LAK": 0.126}, "added_as_percent_of_the_clean": {"r²SCAN": 16, "PBEsol": 14, "LAK": 18}, "agreement": "All 3 methods with a value have it raise the resistance, by 14% to 18%.", "in_r²SCAN": {"guest's_neighbours_within_1.25_times_its_shortest_bonds_A": {"Ru": [2.58, 2.58, 2.58, 2.58, 2.59, 2.66, 2.66], "Al": [2.63, 2.93, 2.93, 2.97, 2.97, 3.0]}, "widening_over_the_clean_boundary_A": -0.02, "grains'_slide_from_the_start_A": 0.03, "largest_change_in_a_distance_under_3.5_A_from_the_start_A": 0.05, "guest's_Bader_charge_e": 0.17}, "notes_on_the_results": {"doubts": ["In r²SCAN and PBEsol and LAK this cell or the clean one lacks the second, refined self-consistent run, so their difference is less sure."]}}], "the_boundary": {"about": "In r²SCAN, for the clean boundary in the periodic bicrystal. A bond joins unlike atoms within 3.23 Å. An atom is disturbed if its neighbours lie, as a root mean square, over a tenth of the shortest bond from their places in either grain.", "lattice_constants_A": [2.983, 2.983, 2.983], "energy_J_m2": 0.633, "excess_volume_A3_per_A2": 0.14, "repeat's_area_A2": 21.8, "the_boundary's_plane_is": "a mirror", "disturbed_atoms_per_nm2": 27.5, "net_bonds_missing_per_nm2": 9.2, "shortest_distances_A": {"bicrystal": {"Al–Al": 2.72, "Al–Ru": 2.53, "Ru–Ru": 2.51}, "bulk": {"Al–Al": 2.98, "Al–Ru": 2.58, "Ru–Ru": 2.98}}}, "structure_at_4.59_guests_per_nm2": {"guest's_place_among_the_atoms_between_counted_from_0": 12, "repeat_in_the_plane_A": [[4.2186, 0.0, 0.0], [0.0, 5.1668, 0.0]], "lower_crystal": {"fills_the_heights_below_A": 4.332, "vectors_A": [[4.2186, 0.0, 0.0], [0.0, 5.1668, 0.0], [-2.1093, 1.7223, 1.2178]], "atoms_A": [["Ru", 3.164, 1.723, 6.158], ["Al", 3.164, 2.584, 8.594]]}, "atoms_between_A": [["Al", 1.054, 2.578, 4.935], ["Ru", 1.054, -0.003, 4.942], ["Al", 3.164, 4.308, 6.16], ["Ru", 3.164, 1.722, 6.162], ["Ru", 1.054, 3.434, 7.365], ["Al", 1.054, 0.855, 7.38], ["Ru", 3.164, 0.008, 8.593], ["Al", 3.164, 2.596, 8.608], ["Al", 1.054, 4.295, 9.771], ["Ru", 1.054, 1.727, 9.812], ["Al", 3.164, 0.907, 11.002], ["Ru", 3.164, 3.499, 11.071], ["Zn", 1.054, 2.596, 12.245], ["Ru", 1.054, 0.019, 12.247], ["Al", 3.164, 4.182, 13.528], ["Ru", 3.164, 1.604, 13.528], ["Ru", 1.054, 0.021, 14.755], ["Al", 1.054, 2.58, 14.871], ["Ru", 3.164, 3.46, 15.973], ["Al", 3.164, 0.868, 16.032], ["Ru", 1.054, 1.693, 17.242], ["Al", 1.055, 4.272, 17.251], ["Al", 3.164, 2.563, 18.436], ["Ru", 3.164, 5.14, 18.444], ["Ru", 1.055, 3.405, 19.674], ["Al", 1.055, 0.822, 19.671], ["Al", 3.164, 4.282, 20.881], ["Ru", 3.164, 1.698, 20.884], ["Al", 1.055, 2.552, 22.107], ["Ru", 1.055, 5.138, 22.104]], "upper_crystal": {"fills_the_heights_above_A": 22.712, "vectors_A": [[-4.2186, 0.0, 0.0], [0.0, -5.1668, 0.0], [2.1093, -1.7223, 1.2178]], "atoms_A": [["Ru", 3.164, 5.141, 18.45], ["Al", 3.164, 4.28, 20.885]]}}, "run_times": ["r²SCAN relaxation between two leads, in our DFT code (54 atoms): 11 s on one H200.", "r²SCAN relaxation of a bicrystal and its third vector, in our DFT code, 2 runs (88 to 176 atoms): 75 to 129 s each on 32 vCPUs (AMD EPYC, Intel Xeon).", "r²SCAN relaxation of a bicrystal and its third vector, in our DFT code, 2 runs (88 to 176 atoms): 8 to 10 s each on one H200.", "r²SCAN relaxation between two leads, in our DFT code, 3 runs (54 to 216 atoms): 32 to 488 s each on 32 vCPUs (AMD EPYC, Intel Xeon).", "r²SCAN transmission in our DFT code (312 atoms): 264 s on one H100.", "PBEsol transmission in our DFT code (312 atoms): 254 s on one H100.", "LAK transmission in our DFT code (312 atoms): 301 s on one H100.", "r²SCAN transmission in our DFT code, 3 runs (78 to 156 atoms): 172 to 1,336 s each on 32 vCPUs (AMD EPYC).", "PBEsol transmission in our DFT code, 3 runs (78 to 156 atoms): 363 to 1,294 s each on 32 vCPUs (AMD EPYC, Intel Xeon).", "LAK transmission in our DFT code, 3 runs (78 to 156 atoms): 343 to 3,512 s each on 32 vCPUs (Intel Xeon).", "r²SCAN relaxation of a bicrystal and its third vector, in our DFT code, 2 runs (44 atoms): 29 to 48 s each on 16 vCPUs (AMD EPYC)."]}